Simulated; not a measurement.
{"material": "amorphous C₃₇Si₃₂N₃₁ at 2.604 g/cm³", "nominal_atomic_percent": {"C": 37.0, "N": 31.0, "Si": 32.0}, "how_its_cells_were_made": "Learned potentials (NEPs) cooled 6 melts of about 100 atoms (starting temperature 3900 to 4600 K) at 8.6 to 10 K/ps, at the stated density. Of several coolings of each, the amorphous one of lowest energy was annealed by the learned potential PET-MAD. The amorphous ones were 6 from NEP89. VASP, in r²SCAN+rVV10 without spin, then relaxed each glass's atoms at 0 K. Springs hindered gas molecules from forming while it was hot. The density is an input. So fast a quench leaves far more dangling bonds than a real film has, and the composition may really crystallise or unmix.", "cell": "Number 2 of 6. One cell's values scatter about the glass's.", "atoms_in_the_cell": {"C": 38, "N": 32, "Si": 33}, "structure": {"method": "A learned potential's quench, last relaxed in r²SCAN+rVV10 by our DFT code.", "cubic_cell_side_angstrom": 10.531, "positions_angstrom": {"C": [[9.21, 0.94, 3.91], [0.51, 6.16, 2.2], [5.91, 4.07, 4.89], [1.0, 4.19, 7.0], [5.38, 5.14, 4.21], [7.99, 1.86, 2.12], [0.31, 0.61, 5.8], [3.37, 3.72, 8.5], [0.69, 10.39, 2.17], [0.67, 2.76, 7.17], [0.6, 1.73, 0.72], [3.89, 3.0, 7.32], [3.9, 5.64, 4.23], [3.46, 4.22, 0.46], [0.37, 1.99, 6.01], [5.82, 6.29, 8.18], [2.94, 5.46, 3.06], [1.99, 1.0, 0.72], [4.66, 6.9, 6.08], [5.66, 8.77, 0.13], [4.01, 3.83, 9.71], [1.5, 6.1, 3.23], [3.12, 1.77, 0.88], [6.78, 8.96, 10.08], [10.38, 0.91, 1.76], [4.66, 1.5, 0.91], [1.1, 4.75, 5.78], [1.65, 10.02, 0.93], [4.68, 9.09, 1.11], [3.54, 6.45, 5.29], [7.85, 1.41, 4.48], [7.07, 1.8, 3.17], [7.85, 8.74, 9.29], [10.38, 0.33, 4.43], [0.81, 10.2, 3.58], [4.74, 7.11, 7.52], [9.24, 1.23, 2.53], [2.95, 3.2, 1.25]], "N": [[5.99, 7.9, 3.65], [0.75, 2.5, 8.5], [4.21, 0.12, 8.65], [3.93, 2.54, 3.9], [1.01, 3.27, 3.16], [4.02, 7.95, 8.19], [8.79, 6.31, 8.08], [8.01, 6.05, 3.08], [6.31, 9.44, 5.9], [5.73, 6.09, 9.45], [3.37, 9.88, 5.91], [8.03, 0.78, 7.44], [10.02, 6.67, 5.31], [1.62, 9.41, 8.18], [5.49, 6.09, 1.54], [8.74, 2.42, 9.66], [9.45, 4.05, 1.4], [1.06, 4.8, 10.29], [0.08, 7.65, 10.06], [7.59, 6.63, 5.85], [6.74, 3.87, 0.4], [3.17, 8.67, 3.16], [6.11, 2.02, 8.94], [5.49, 1.31, 6.15], [2.68, 7.09, 0.67], [7.62, 3.7, 7.1], [8.23, 6.3, 0.41], [10.04, 10.49, 9.28], [9.06, 4.11, 4.68], [5.02, 0.04, 3.7], [9.54, 8.88, 7.08], [1.36, 8.3, 5.59]], "Si": [[2.26, 9.27, 4.51], [3.28, 9.39, 7.72], [8.22, 3.06, 0.69], [4.82, 1.57, 7.84], [2.91, 8.66, 1.4], [7.15, 0.47, 5.98], [9.15, 7.27, 6.65], [8.74, 9.92, 8.27], [3.75, 5.85, 1.36], [7.68, 2.33, 8.28], [0.73, 9.31, 9.74], [4.88, 9.04, 2.94], [8.9, 7.22, 9.62], [1.35, 6.54, 5.14], [1.54, 4.12, 8.78], [4.89, 10.48, 10.3], [2.73, 3.51, 3.05], [5.14, 1.58, 2.9], [7.37, 5.52, 7.37], [6.6, 5.61, 0.26], [10.28, 1.61, 9.6], [9.17, 5.73, 1.82], [0.19, 3.45, 4.7], [5.48, 2.86, 10.31], [4.88, 10.38, 5.39], [0.6, 3.55, 1.38], [8.75, 5.82, 4.6], [0.63, 9.43, 6.71], [6.28, 6.3, 3.05], [4.55, 2.95, 5.61], [7.65, 3.34, 5.28], [1.09, 6.42, 0.39], [6.17, 7.75, 5.38]]}}, "density": {"method": "It's an input.", "g_per_cm3": 2.6}, "pressure": {"method": "The static pressure at that density, in r²SCAN+rVV10 by our DFT code.", "known_error": "It was within 1.5 GPa of VASP's in 19 films. It depends on the quench, and isn't a prediction of a deposited film's stress.", "gpa": -7.8}, "thermal_conductivity": {"method": "Calculated by the harmonic theory of Allen and Feldman, in r²SCAN+rVV10 without spin, by our plane-wave PAW DFT code. That relaxed the cell's atoms again at its volume, to 0.003 eV/Å, and found its force constants by perturbation theory, at 500 eV and the k-point (¼, ¼, ¼). They were interpolated to 4×4×4 wavevectors. The long-ranged forces of the Born charges are left out in this cell, where the filled and empty levels at that k-point, which may be a defect's, lie within 0.5 eV, and the levels there are smeared by 0.05 eV. A mode's diffusivity sums its couplings to the others by the heat flux, and we gave that sum's delta function a Gaussian's standard deviation of 1.9 meV, which is four spacings of the lower half of the modes. The modes have Bose–Einstein statistics, and the structure is frozen at every temperature. Anharmonicity, the long free paths of sound waves, any electrons' heat and a film's interfaces are left out.", "known_error": "It failed its check, and can read far too low. For 17 films of silicon nitride, silicon and carbon at room temperature, it gave a median 0.7 of the measured value, and 0.4 to 1.0 for eight in ten. It told them apart no better than one constant does. Hydrogenated silicon came out at a third of the measured value, and a bulk diamond-like carbon at under a tenth. Three carbon films read 0.8 to 1.5 at room temperature, and 0.4 to 0.9 at 100 K.", "cautions": ["Some of these results are doubtful; see the notes after them."], "at_300_k_w_per_m_k": 1.31, "along_x_y_and_z_at_300_k_w_per_m_k": [1.36, 1.13, 1.45], "by_temperature_w_per_m_k": {"100 K": 0.484, "150 K": 0.792, "200 K": 1.03, "250 K": 1.19, "300 K": 1.31, "400 K": 1.47, "500 K": 1.55, "600 K": 1.6}, "notes_on_the_results": {"cautions": ["In this cell, halving or doubling the Gaussian changes the value at 100 K by 20%."]}}, "run_times": ["r²SCAN+rVV10 relaxation, perturbation theory and Allen–Feldman sums in our DFT code (103 atoms): 492 s on 16 vCPUs (AMD EPYC)."]}